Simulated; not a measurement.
{"formula": "PdCu2Zn3", "space_group": "P4/mmm", "property": "electric field gradients and quadrupole couplings", "method": {"name": "r²SCAN", "program": "our DFT code", "known_error": "In our tests on 74 crystals, 83 quadrupole couplings of various elements lay typically 10% from the measured ones, and within 25% four times in five, though small ones can be far off."}, "notes": ["The gradients are for atoms at rest. Vzz is the tensor's principal value of largest size. A coupling is the size of eQVzz/h, for the isotope's tabulated quadrupole moment Q (Stone, IAEA, INDC(NDS)-0833, 2021). A site's number counts its element's sites in the structure's order.", "The gradient at Pd is what is left of large parts that cancel. In our repeats of gradients over 0.3 × 10²¹ V/m² that passed our other checks, our DFT code's and VASP's sizes differed by over a quarter at 3 of 36 sites of Pd and 12 of 55 of Pt."], "caution": "Some of these results are doubtful; see the notes after them.", "structure": {"cell": {"a": 2.962, "c": 8.865}, "sites": [["Pd", "1a", 0, 0, 0], ["Cu", "2g", 0, 0, 0.3393], ["Zn", "1d", 0.5, 0.5, 0.5], ["Zn", "2h", 0.5, 0.5, 0.178]], "relaxed_in": "r²SCAN", "starting_structure": "a calculated one from the Alexandria database"}, "values": {"sites": {"Pd": {"Vzz_1e21_V_per_m2": 1.79, "asymmetry": 0.0, "isotope": "105Pd", "quadrupole_coupling_size_MHz": 28.5, "highest_NQR_line_MHz": 8.56}, "Cu": {"Vzz_1e21_V_per_m2": -0.36, "asymmetry": 0.0, "Vzz_axis": "along c", "isotope": "63Cu", "quadrupole_coupling_size_MHz": 1.91, "highest_NQR_line_MHz": 0.956}, "Zn1": {"Vzz_1e21_V_per_m2": -0.66, "asymmetry": 0.0, "isotope": "67Zn", "quadrupole_coupling_size_MHz": 1.93, "highest_NQR_line_MHz": 0.58}, "Zn2": {"Vzz_1e21_V_per_m2": -0.54, "asymmetry": 0.0, "isotope": "67Zn", "quadrupole_coupling_size_MHz": 1.59, "highest_NQR_line_MHz": 0.476}}}, "ground_state": {"method": "r²SCAN", "program": "our DFT code", "energy_above_hull_meV_per_atom": 16, "magnetic_order": "none"}, "notes_on_the_results": {"notes": ["By Löwdin's projections, Cu's d orbitals hold 9.83 electrons, and dxy + dx²−y² − (dxz + dyz)/2 − dz² is −0.01, with z along the axis of Vzz. These counts move charge from anions to cations, so they compare only between sites with like neighbours, and to about 0.03 electron. A positive imbalance makes Vzz more positive, but uneven p orbitals, which aren't counted, often outweigh it.", "At Pd, Zn1 and Zn2, a coarser mesh of k-points may change the gradient by up to a quarter, or by 0.04 × 10²¹ V/m² where it is small."]}, "run_times": {"this_property": ["Our DFT code, r²SCAN single point with electric field gradients (6 atoms, 5,120 k-points): 14 s on 16 vCPUs (AMD EPYC).", "Our DFT code, r²SCAN single point with electric field gradients (6 atoms, 2,250 k-points): 27 s on 4 vCPUs (AMD EPYC).", "Our DFT code, r²SCAN single point (6 atoms, 1,152 k-points): 22 s on 4 vCPUs (AMD EPYC).", "Together these used 7.0 vCPU-minutes."]}}